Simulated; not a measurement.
{"series": "Ions by the loss of Me from ZnMe2L (L neutral), in the gas", "what_changes": "the ligand L", "about": "These values are gathered from the members' own records, and the series may have further members that aren't given here. A pair of members is compared in the methods that have both. The methods disagree on it if two put it in opposite orders, each by more than any stated margin, and it's otherwise too close to tell if one is within that margin. Signs are counted likewise. A percentage is null where the mean size is within the margin. Agreement between methods doesn't show that they're right.", "quantities": [{"quantity": "the threshold at 0 K of dissociative attachment, with the electron on what is lost, in eV"}, {"quantity": "the threshold at 0 K of dissociative ionisation, in eV", "methods_and_checks": ["A threshold is the least energy that an electron has to bring for the parts at rest, with no barrier or resonance calculated, and a negative one means that the step gives out energy. Single points in PySCF, in a triple-zeta basis with diffuse functions (quadruple zeta for CCSD(T)), on ωB97X-D3(BJ) structures, with a shared spin–orbit shift and, unless the value is vertical, zero-point energy. A member may never have been made. Each ion has the lowest form that any start reached. Other isomers weren't searched for, and may lie lower. The check that follows covers only the members that are marked as within it. On 16 measured thresholds of dissociative ionisation (of halomethanes, three hydrides and three carbonyls), ωB97M-V is off by a mean of 0.25 eV (2.1%), which passes the limit of 3% that was set beforehand, as do its trends."], "members": [{"member": "e⁻ + ZnMe2(PH3) → ZnMe(PH3)⁺ + CH3 + 2 e⁻ (L = PH3, phosphine)", "ωB97M-V": 8.47, "PBE0-D3(BJ)": 8.33, "r²SCAN-D4": 8.28, "B2GP-PLYP-D3(BJ)": 8.3, "CCSD(T)": 8.48}, {"member": "e⁻ + ZnMe2(PMe3) → ZnMe(PMe3)⁺ + CH3 + 2 e⁻ (L = PMe3, trimethylphosphine)", "ωB97M-V": 7.54, "PBE0-D3(BJ)": 7.39, "r²SCAN-D4": 7.33, "B2GP-PLYP-D3(BJ)": 7.4}, {"member": "e⁻ + ZnMe2(NH3) → ZnMe(NH3)⁺ + CH3 + 2 e⁻ (L = NH3, ammine)", "ωB97M-V": 8.15, "PBE0-D3(BJ)": 8.05, "r²SCAN-D4": 8.0, "B2GP-PLYP-D3(BJ)": 8.03, "CCSD(T)": 8.16}, {"member": "e⁻ + ZnMe2(NHMe2) → ZnMe(NHMe2)⁺ + CH3 + 2 e⁻ (L = NHMe2, dimethylamine)", "ωB97M-V": 7.94, "PBE0-D3(BJ)": 7.83, "r²SCAN-D4": 7.77, "B2GP-PLYP-D3(BJ)": 7.79, "CCSD(T)": 7.92}, {"member": "e⁻ + ZnMe2(NMe3) → ZnMe(NMe3)⁺ + CH3 + 2 e⁻ (L = NMe3, trimethylamine)", "ωB97M-V": 7.89, "PBE0-D3(BJ)": 7.76, "r²SCAN-D4": 7.7, "B2GP-PLYP-D3(BJ)": 7.72}, {"member": "e⁻ + ZnMe2(py) → ZnMe(py)⁺ + CH3 + 2 e⁻ (L = py, pyridine)", "ωB97M-V": 7.75, "PBE0-D3(BJ)": 7.63, "r²SCAN-D4": 7.57, "B2GP-PLYP-D3(BJ)": 7.6}, {"member": "e⁻ + ZnMe2(NCMe) → ZnMe(NCMe)⁺ + CH3 + 2 e⁻ (L = NCMe, acetonitrile)", "ωB97M-V": 7.94, "PBE0-D3(BJ)": 7.82, "r²SCAN-D4": 7.76, "B2GP-PLYP-D3(BJ)": 7.83, "CCSD(T)": 7.97}, {"member": "e⁻ + ZnMe2(OMe2) → ZnMe(OMe2)⁺ + CH3 + 2 e⁻ (L = OMe2, dimethyl ether)", "ωB97M-V": 8.4, "PBE0-D3(BJ)": 8.31, "r²SCAN-D4": 8.24, "B2GP-PLYP-D3(BJ)": 8.24, "CCSD(T)": 8.37}, {"member": "e⁻ + ZnMe2(thf) → ZnMe(thf)⁺ + CH3 + 2 e⁻ (L = thf, tetrahydrofuran)", "ωB97M-V": 8.11, "PBE0-D3(BJ)": 8.0, "r²SCAN-D4": 7.93, "B2GP-PLYP-D3(BJ)": 7.94}, {"member": "e⁻ + ZnMe2(SMe2) → ZnMe(SMe2)⁺ + CH3 + 2 e⁻ (L = SMe2, dimethyl sulfide)", "ωB97M-V": 8.16, "PBE0-D3(BJ)": 8.01, "r²SCAN-D4": 7.95, "B2GP-PLYP-D3(BJ)": 8.02, "CCSD(T)": 8.18}], "agreement": {"margin": 0.05, "all methods": {"on_each_member's_sign": {"agree": 10, "disagree": 0}, "on_each_pair's_order": {"agree": 38, "disagree": 0, "too_close_to_tell": 7}}, "PBE0-D3(BJ) against ωB97M-V": {"on_each_member's_sign": {"agree": 10, "disagree": 0}, "on_each_pair's_order": {"agree": 38, "disagree": 0, "too_close_to_tell": 7}, "mean_difference": -0.122, "mean_absolute_difference_as_percent_of_the_mean_size": 1.5, "mean_absolute_difference_in_changes_between_members_as_percent_of_their_mean_size": 7.3}, "r²SCAN-D4 against ωB97M-V": {"on_each_member's_sign": {"agree": 10, "disagree": 0}, "on_each_pair's_order": {"agree": 38, "disagree": 0, "too_close_to_tell": 7}, "mean_difference": -0.182, "mean_absolute_difference_as_percent_of_the_mean_size": 2.3, "mean_absolute_difference_in_changes_between_members_as_percent_of_their_mean_size": 6.8}, "B2GP-PLYP-D3(BJ) against ωB97M-V": {"on_each_member's_sign": {"agree": 10, "disagree": 0}, "on_each_pair's_order": {"agree": 39, "disagree": 0, "too_close_to_tell": 6}, "mean_difference": -0.148, "mean_absolute_difference_as_percent_of_the_mean_size": 1.8, "mean_absolute_difference_in_changes_between_members_as_percent_of_their_mean_size": 7.3}, "CCSD(T) against ωB97M-V": {"on_each_member's_sign": {"agree": 6, "disagree": 0}, "on_each_pair's_order": {"agree": 13, "disagree": 0, "too_close_to_tell": 2}, "mean_difference": 0.00333, "mean_absolute_difference_as_percent_of_the_mean_size": 0.2, "mean_absolute_difference_in_changes_between_members_as_percent_of_their_mean_size": 10.4}}}, {"quantity": "the threshold at 0 K of dissociative attachment, with the electron on what remains, in eV"}]}